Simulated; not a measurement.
{"formula": "CsRu2As2", "space_group": "I4/mmm", "property": "plasma frequency and Fermi velocity", "method": {"name": "r²SCAN", "program": "The DFT code and BoltzTraP2 26.3.1", "known_error": "In our tests on 28 metals, its plasma frequencies missed the measured ones by 13% in the median and were mostly too high, most of all in the magnets Fe and FeSn, at 1.7 and 2.6 times the measured."}, "notes": ["BoltzTraP2 interpolated the bands from 161 irreducible k-points. The sums over the Fermi surface are at 300 K, without spin–orbit coupling. The plasma frequency is Drude's, unscreened. All electrons are taken to have one mean free path λ, which isn't calculated. Correlations that make electrons heavier are left out."], "structure": {"cell": {"a": 4.062, "c": 14.751}, "sites": [["Cs", "2a", 0, 0, 0], ["Ru", "4d", 0, 0.5, 0.25], ["As", "4e", 0, 0, 0.339]], "relaxed_in": "r²SCAN", "starting_structure": "a calculated one from the Materials Project"}, "values": {"plasma_frequency_eV": 3.02, "rms_fermi_velocity_1e5_m_per_s": 3.94, "resistivity_times_mean_free_path_1e-16_ohm_m2": 21.8, "lowest_plasma_frequency_eV": 1.35, "highest_plasma_frequency_eV": 3.57, "resistivity_times_mean_free_path_along_best_axis_1e-16_ohm_m2": 15.9, "resistivity_times_mean_free_path_along_worst_axis_1e-16_ohm_m2": 85.2}, "ground_state": {"method": "r²SCAN", "program": "dft", "energy_above_hull_meV_per_atom": 0, "magnetic_order": "none"}, "notes_on_the_results": {"notes": ["The plasma frequency is 3.57 eV in the ab plane and 1.35 along c, with a root mean square of 3.02.", "The resistivity times λ is 15.9 × 10⁻¹⁶ Ω m² in the ab plane and 85.2 along c, with a harmonic mean of 21.8."]}, "run_times": {"this_property": ["r²SCAN single point with band energies, 3 runs (5 atoms, 400 k-points): from 10 s (bands at 65 k-points) to 24 s (bands at 320 k-points) on 4 vCPUs (AMD EPYC), summing to 48 s.", "BoltzTraP2, band interpolation and Boltzmann transport, 2 runs (5 atoms, 6 bands): 3 s (65 irreducible k-points) and 3 s (161 irreducible k-points) on 4 vCPUs (Intel Xeon).", "Together these used 3.6 vCPU-minutes."]}}